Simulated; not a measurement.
{"fragment": "N2", "formula": "N2", "covered_by": "CO*, 10 in the cell, or 9.9 a nm²", "face": "Rh(111)", "about": "Part of a network of reactions for the thermal atomic layer deposition of Rh on itself. The slab was cut from the crystal at rev-vdW-DF2's lattice (a = 3.811 Å), and is 6.6 Å thick, with its lowest 50% of atoms held. In rev-vdW-DF2's tests of this slab with Cl, CO and an adatom, a finer k-mesh than the energies' moved an energy of adsorption by up to 0.01 eV (0.6%), a wider cell (where the site was the same) by 0.04 eV (2.1%), and more held layers by 0.06 eV (3.0%), where the percentages are of those energies' mean size. The clean slab has no moment in rev-vdW-DF2, but r²SCAN+rVV10 has a magnetic state that is 3 meV an atom lower, which isn't used.", "method": "Plane-wave PAW DFT in our DFT code. rev-vdW-DF2 made the structures and vibrations, from starts that learned potentials proposed, and r²SCAN+rVV10, optB88-vdW and RPBE are single points on those structures. optB88-vdW is close kin to rev-vdW-DF2, so their agreement shows little. RPBE has no dispersion, so it binds large fragments too weakly, to the slab and to each other. A star marks what is adsorbed. Energies are electronic, with no zero-point energy unless they say so. PET-MAD ran with D3 dispersion. The slab is Rh64, with its lowest 32 atoms held, in a cell of 1.01 nm² by 22.5 Å, with a dipole correction. Its k-mesh is 2×2 shifted for structures and 3×3 shifted for energies, which are extrapolated from a Gaussian smearing of 0.2 eV. Each energy had a search for lower electronic states. rev-vdW-DF2's also tested for a magnet, and the other methods have spin only where it found one. In a bond or a structure the slab's atoms are marked (s) and the layer's (l), and z is from the slab's highest atom under the layer alone. Atoms count as bonded within 1.22 times the sum of their covalent radii plus 0.1 Å, and hollows of different stacking aren't told apart. Wavenumbers are with the slab held still, so by the reduced mass the stretch of a bond to one of its atoms is too low, by up to about half where that atom is much the lighter. The layer is held still too, so the stretch of a heavy atom's bond to one of its light atoms can be several times too low. The layer's copies are spectators, and whatever the equation names is added to them. Every structure has that same count, which stay whole on the slab but are arranged anew, and its energy is taken against the layer alone, as its own search arranged it, which needn't be the lowest way. What is added can squeeze the spectators into the rest of a small cell, which can cost more than on a wide face at this coverage. Only a metal atom that is added, bare or in a complex, may bond to spectators, and not if one of its ligands is their like. Any other bond to one counts as another species, and so as another step. Whether such a layer would form, or last at a process's temperature, isn't tested here.", "the_layer_alone_in_rev-vdW-DF2": {"copies_by_their_bonds": {"C to 3 Rh": 6, "C to 2 Rh": 2, "C to 1 Rh": 2}}, "known_errors": ["Against 9 binding energies of H, O and small molecules on Ru, Rh and Ir, derived from measurements, the mean absolute error was 0.33 eV (29% of the mean size) in rev-vdW-DF2, 0.49 (43%) in r²SCAN+rVV10, 0.33 (29%) in optB88-vdW and 0.29 (25%) in RPBE. In rev-vdW-DF2, all of them were too strong. RPBE's error is mostly that of NH₃ and two alkanes, which it binds too weakly or not at all. In rev-vdW-DF2, 7 differences between them of over 0.2 eV (0.61 on average) were 25% off, and 100% had the right sign. So rev-vdW-DF2 missed our pass mark (0.2 eV and 25%, with differences under 50% off and 85% right in sign). Trends between faces are barely tested. No measured case had a halogen, a precursor or a large ligand, or was on Mo or a compound.", "That check is of clean faces. Among spectators only two values were checked, water's binding among O on Ru and CO's barrier to burning among O on Rh (with 0.44 of a layer, against the measured 0.5), and the mean absolute error was 0.18 eV (20% of the mean size) in rev-vdW-DF2, 0.33 (37%) in r²SCAN+rVV10, 0.18 (21%) in optB88-vdW and 0.27 (30%) in RPBE. These are too few for a pass.", "A lower arrangement may exist. A fragment that is no step's reactant has seldom had such a start.", "Of 161 random states and tops on covered faces, a search twice as long from another seed found one lower by over 0.1 eV for 29 (18%), by 1.12 eV at most, and only a higher one for 25. It found one for 1 of the 2 that had none.", "In 14 random cases with no spin in the narrower cells, VASP's r²SCAN+rVV10 gave the saddles' heights over their two ends within 0.008 eV of this program's on average (1.0% of their mean size), and 0.04 eV at worst."], "search": "The learned potential PET-MAD relaxed 72 starts, and then 32 changes to the lowest. Another learned potential relaxed the lowest again. DFT relaxed 5 of the proposed structures.", "reaction": "N2(g) → N2*", "its_energy_eV": {"covered": {"rev-vdW-DF2": -0.4, "r²SCAN+rVV10": -0.58, "optB88-vdW": -0.41, "RPBE": 0.47, "range": "1.05 eV, 226% of their mean size (0.18 eV without RPBE)", "signs": "differ, but only by RPBE's"}, "clean": {"rev-vdW-DF2": -0.64, "r²SCAN+rVV10": -0.76, "optB88-vdW": -0.63, "RPBE": -0.21}}, "rise_from_the_clean_face_eV": {"rev-vdW-DF2": 0.24, "r²SCAN+rVV10": 0.18, "optB88-vdW": 0.22, "RPBE": 0.68, "range": "0.50 eV, 152% of their mean size (0.06 eV without RPBE)", "signs": "agree"}, "in_rev-vdW-DF2": {"bonded": "N to 1 Rh", "bonded_on_the_clean_face": "N to 1 Rh", "bonds_to_the_slab_Å": {"N2–Rh(s)": [1.98]}, "own_bonds_Å": {"N1–N2": 1.11}, "bader_charge_e": -0.06, "bader_charges_e": {"N1": 0.16, "N2": -0.21}, "work_function_eV": {"the_layer_alone": 7.07, "with_it": 7.0}, "wavenumbers_cm-1": "118 121 278 338 339 2219", "to_the_nearest_spectators_Å": ["N2–C(l) 3.14", "N2–C(l) 3.15", "N2–C(l) 3.16"], "structure_Å": "N1 0.00 0.00 2.99; N2 0.00 -0.01 1.88; Rh(s) 0.01 -0.02 -0.10; C(l) 0.00 3.08 1.29; C(l) -2.70 -1.53 1.34; C(l) 2.72 -1.53 1.34"}, "run_times": ["a search for a fragment's layers with the learned potential PET-MAD (104 atoms): 1,546 s on 16 vCPUs (AMD EPYC).", "anneals by molecular dynamics, and relaxations with a learned potential, and not DFT (84 atoms): 80 s on one shared H100.", "relaxations with a learned potential, and not DFT, 2 runs (84 to 86 atoms): 2 s each on one shared H100.", "rev-vdW-DF2 relaxation of a slab in our DFT code, 9 runs (84 to 86 atoms): 51 to 101 s each on 16 vCPUs (AMD EPYC).", "rev-vdW-DF2 single point on a slab in our DFT code, with a search for lower electronic states, 4 runs (84 to 86 atoms): 41 to 304 s each on 16 vCPUs (AMD EPYC, Intel Xeon).", "a search for a fragment's poses with the learned potential PET-MAD (66 atoms): 75 s on 16 vCPUs (AMD EPYC).", "a search for a fragment's poses among spectators with the learned potential PET-MAD (86 atoms): 376 s on 16 vCPUs (Intel Xeon).", "r²SCAN+rVV10 single point on a slab in our DFT code, with a search for lower electronic states, 2 runs (84 to 86 atoms): 127 to 338 s each on 16 vCPUs (AMD EPYC, Intel Xeon).", "optB88-vdW single point on a slab in our DFT code, with a search for lower electronic states, 2 runs (84 to 86 atoms): 56 to 64 s each on 16 vCPUs (AMD EPYC).", "RPBE single point on a slab in our DFT code, with a search for lower electronic states, 2 runs (84 to 86 atoms): 47 to 76 s each on 16 vCPUs (Intel Xeon).", "rev-vdW-DF2 force constants of an adsorbate by finite differences in our DFT code (86 atoms): 472 s on 16 vCPUs (Intel Xeon)."]}